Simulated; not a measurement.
{"subject": "A step of wet etching: the Si–O bond of Si(OH)₂–O in the ring Si(OH)₂O(SiH₂O)₃, attacked in water by HF₂⁻, with 3 further water molecules", "context": "The cluster is a free molecule that stands for one site of SiO₂, with no lattice to hold it. The etchant is met in buffered and dilute HF. Clusters and etchants are crossed systematically, so this needn't be a workable etch, and one step's rate isn't a film's etch rate.", "cluster_smiles": "O[Si:1]1(O)O[SiH2]O[SiH2]O[SiH2][O:2]1", "etchant_smiles": "[F-:3].F", "numbered_atoms": "1 is the centre, 2 leaves it, and 3 or an atom like it attacks. Protons on N, O, S and halogens are free to move, so the names are of the starting forms.", "total_charge": -1, "method": {"search": "A learned potential (OrbMol-v2), with a correction for the solvent that we fitted to DFT, searched at random for the complexes, intermediates and saddles, with protons passing directly or by way of the other molecules. It kept only paths on which the named etchant breaks the named bond, though a water may bind the centre too, and which leave the cluster's other bonds whole. So an attack by another of the molecules, on another bond or on a capping group may be faster. Most of that search ran on a quicker network that we taught to copy the potential, which then refined the lowest. All structures are closed shells, so no path by way of radicals, or of the solid's own electrons and holes, was searched.", "structures_and_vibrations": "B3LYP-D4 in PySCF, in a C-PCM continuum of water with SMD's radii (but at least 2 Å for metals), then converged the lowest candidates, followed each saddle downhill to both its ends by relaxations in short steps, and gave the vibrations, by differences of its forces. Its basis is def2-SVP on H to F, and def2-TZVP on heavier atoms without the main groups' f functions, with diffuse functions on N, chalcogens and halogens. Every structure, vibration and energy here is from DFT or beyond. ", "energies": "Final energies are single points by PySCF, in the def2-TZVPD basis with density fitting, in SMD's continuum of water at 25 °C, with SMD18's radii for Br and I and at least 2 Å for each metal. Elements past Kr have def2's scalar-relativistic core potentials, and there is no other relativity, no spin–orbit coupling and no counterpoise correction. The second continuum is C-PCM, with 1.2 times the van der Waals radii (1.32 Å for H, and at least 2.4 Å for metals) and no surface tensions. The values in a vacuum are on the same structures. There most ions with two or more negative charges don't bind their last electrons, which only the basis holds in. CCSD(T) is a composite estimate of its basis limit in a vacuum, with ωB97M-V's solvation energy added: Hartree–Fock in quadruple zeta, MP2's correlation extrapolated from triple and quadruple zeta (both by PySCF), and Psi4's DLPNO-CCSD(T) less its local MP2 in triple zeta, with its normal cut-offs, but for a tight one on pairs and looser ones on triples. The bases are jun-cc-pV(n+d)Z for H, B to F and Al to Cl, cc-pwCVnZ for the d block, and aug-cc-pwCVnZ less its highest diffuse shell for the heavier p block, with core potentials from Cu on. The d block's outer cores and the heavier p block's d shells are correlated, and other cores are frozen. On 14 small reactions of ours, the local approximation was 0.014 eV (0.6% of their mean size) from canonical CCSD(T) on average, and at most 0.04 eV (3%), and bound every complex a little too weakly.", "charges_and_bond_orders": "Charges, Wiberg's bond orders (both in intrinsic atomic orbitals) and frontier levels are ωB97M-V's in SMD. Atoms are numbered by their lines in that point's own structure, and angles are in degrees.", "free_energies": "A free energy adds to each method's energy the zero-point and thermal terms of a rigid rotor and harmonic oscillator, with Grimme's free-rotor entropy for soft modes, at 1 mol/L. Each state is the lowest arrangement that was found for it, with no symmetry number or entropy of conformers, so values are for one bond. Changes of conformer and of hydrogen bonds, the moves of protons away from an intermediate's centre or within the reactants' and products' complexes, and a metal's uptake of water are all taken to be fast.", "barriers_and_rates": "The barrier is the largest rise in free energy along the path, from the separate reactants, their complex, or any intermediate that is reached before that rise's top. B3LYP-D4, with estimated thermal terms, judges which minima off the path are so reached. But where such a minimum seemed deep enough to raise the barrier, and its way in lay within about 30 kJ/mol of that top, ωB97M-V at 25 °C settles it for all methods. Every method's barrier is along the path that is lowest by ωB97M-V, which needn't be its own lowest. Rates are Eyring's, with no tunnelling or recrossing. The continuum is that of pure water at 25 °C at every temperature, which is a rough stand-in for a hot or concentrated bath, and its own entropy is counted in the energy. Bringing molecules together costs a gas's entropy here, so a barrier from the separate reactants probably grows too fast with temperature, by roughly 15 kJ/mol in 100 K, and these rates give no reliable activation energy."}, "known_errors": "These calculations missed their check against measurements, in every method. On 31 measured rates of molecules in water, ωB97M-V's barriers are 13 kJ/mol (17%) off on average, which is over a hundredfold in rate. It orders 49 of 53 clearly different pairs of molecules' rates rightly, but its differences are about as far off as the measured ones are large. Against 19 etch rates of Si, Ge and their compounds, each taken as one site's barrier, it's 27 kJ/mol (30%) off, and orders only 16 of 21 clear pairs rightly, so it doesn't predict selectivities. Its 22 activation energies are 30 kJ/mol (51%) too low on average. No molecule tested an oxidation, fluoride's attack on Si, or any bond of Si or Ge but Si–O, and nothing tested HfO₂, ZrO₂, a low-k film or any III–V compound but AlN. For Si–O bonds, ωB97M-V's barriers are 13 kJ/mol (19%) too high on average for four methylsiloxanes with H₃O⁺ and OH⁻, but 30 (30%) too low against six etch rates of silica. In our own tests, three new searches in place of the one, with an earlier and less thorough way of following them up, moved 102 barriers by 4 kJ/mol (6%) on average, 13 of them by over 10, and by at most 26. Converging and vibrating the structures again in a triple-zeta basis on every atom moved 21 smaller cases' barriers by 1.2 kJ/mol (1.4%) on average, and by at most 4. The forces leave out the grid's response. Adding it, on a finer grid, moved 34 structures' free energies by 0.3 kJ/mol on average (0.4% of a typical barrier), and by at most 3.", "separate_reactants": {"about": "The zero of every level is the cluster alone at 1 mol/L, and the etchant together with its waters at 1 mol/L, each in the continuum. The etchant's waters are arranged as in a further search, for forms with fewer hydrogen bonds, whose softer vibrations lower the free energy. ", "cluster": {"centre": "Si2", "centre's_charge": 1.97, "centre's_neighbours": [{"atoms": "Si2–O10", "group": "O(Si), which leaves", "length_ang": 1.622, "bond_order": 0.71, "charge": -1.02, "hydrogen_bonds_accepted": 0}, {"atoms": "Si2–O1", "group": "OH", "length_ang": 1.634, "bond_order": 0.75, "charge": -0.91, "hydrogen_bonds_accepted": 0, "angle_from_the_leaving_atom": 105}, {"atoms": "Si2–O3", "group": "OH", "length_ang": 1.631, "bond_order": 0.76, "charge": -0.91, "hydrogen_bonds_accepted": 0, "angle_from_the_leaving_atom": 111}, {"atoms": "Si2–O4", "group": "O(Si)", "length_ang": 1.618, "bond_order": 0.72, "charge": -1.02, "hydrogen_bonds_accepted": 0, "angle_from_the_leaving_atom": 111}], "highest_filled_eV": -10.744, "lowest_empty_eV": 0.69, "imaginary_modes_counted_as_real_per_cm": ["8i"]}, "etchant_with_its_waters": {"molecules": "HF₂⁻ + 3 H₂O", "highest_filled_eV": -11.33, "imaginary_modes_counted_as_real_per_cm": ["52i"]}}, "mechanism": "associative: the centre takes a new group, and the bond breaks afterwards", "lowest_path_found": [{"point": "the reactants' complex", "molecules": "Si₄H₈O₆ + HF₂⁻ + 3 H₂O", "free_energy_at_25_C_kJ_per_mol": {"ωB97M-V": 23.0, "PBE0-D3(BJ)": 16.6, "r²SCAN-D4": 11.1, "LC-ωPBE-D3(BJ)": 25.2, "ωB97M-V in C-PCM": 16.8}, "energy_without_thermal_terms_by_ωB97M-V_kJ_per_mol": -55.3, "centre": "Si2", "centre's_charge": 1.94, "centre's_neighbours": [{"atoms": "Si2–O10", "group": "O(Si), which leaves", "length_ang": 1.631, "bond_order": 0.71, "charge": -1.01, "hydrogen_bonds_accepted": 0}, {"atoms": "Si2–O1", "group": "OH", "length_ang": 1.632, "bond_order": 0.75, "charge": -0.92, "hydrogen_bonds_accepted": 1, "angle_from_the_leaving_atom": 111}, {"atoms": "Si2–O3", "group": "OH", "length_ang": 1.619, "bond_order": 0.8, "charge": -0.93, "hydrogen_bonds_accepted": 0, "angle_from_the_leaving_atom": 107}, {"atoms": "Si2–O4", "group": "O(Si)", "length_ang": 1.633, "bond_order": 0.7, "charge": -1.02, "hydrogen_bonds_accepted": 0, "angle_from_the_leaving_atom": 109}]}, {"point": "saddle 1", "what": "Between the two ends of its descents, Si2–F12 forms.", "unstable_mode_per_cm": "141i", "that_mode_mostly_changes": ["Si2–F12"], "free_energy_at_25_C_kJ_per_mol": {"ωB97M-V": 48.3, "PBE0-D3(BJ)": 56.7, "r²SCAN-D4": 43.7, "LC-ωPBE-D3(BJ)": 59.6, "ωB97M-V in C-PCM": 41.0}, "energy_without_thermal_terms_by_ωB97M-V_kJ_per_mol": -38.7, "centre": "Si2", "centre's_charge": 1.91, "centre's_neighbours": [{"atoms": "Si2–O10", "group": "O(Si), which leaves", "length_ang": 1.642, "bond_order": 0.7, "charge": -1.01, "hydrogen_bonds_accepted": 0}, {"atoms": "Si2–O1", "group": "OH", "length_ang": 1.682, "bond_order": 0.64, "charge": -0.86, "hydrogen_bonds_accepted": 1, "angle_from_the_leaving_atom": 100}, {"atoms": "Si2–O3", "group": "OH", "length_ang": 1.648, "bond_order": 0.74, "charge": -0.89, "hydrogen_bonds_accepted": 1, "angle_from_the_leaving_atom": 116}, {"atoms": "Si2–O4", "group": "O(Si)", "length_ang": 1.638, "bond_order": 0.71, "charge": -1.01, "hydrogen_bonds_accepted": 0, "angle_from_the_leaving_atom": 118}, {"atoms": "Si2–F12", "group": "F", "length_ang": 2.232, "bond_order": 0.19, "charge": -0.65, "hydrogen_bonds_accepted": 1, "angle_from_the_leaving_atom": 80}]}, {"point": "intermediate 1", "what": "an adduct", "molecules": "Si₄H₈O₆F⁻ + HF + 3 H₂O", "free_energy_at_25_C_kJ_per_mol": {"ωB97M-V": 34.8, "PBE0-D3(BJ)": 41.8, "r²SCAN-D4": 30.2, "LC-ωPBE-D3(BJ)": 44.3, "ωB97M-V in C-PCM": 29.9}, "energy_without_thermal_terms_by_ωB97M-V_kJ_per_mol": -54.8, "centre": "Si2", "centre's_charge": 1.9, "centre's_neighbours": [{"atoms": "Si2–O10", "group": "O(Si), which leaves", "length_ang": 1.684, "bond_order": 0.64, "charge": -1.01, "hydrogen_bonds_accepted": 1}, {"atoms": "Si2–O1", "group": "OH", "length_ang": 1.743, "bond_order": 0.56, "charge": -0.84, "hydrogen_bonds_accepted": 1, "angle_from_the_leaving_atom": 94}, {"atoms": "Si2–O3", "group": "OH", "length_ang": 1.681, "bond_order": 0.69, "charge": -0.87, "hydrogen_bonds_accepted": 1, "angle_from_the_leaving_atom": 119}, {"atoms": "Si2–O4", "group": "O(Si)", "length_ang": 1.669, "bond_order": 0.67, "charge": -1.02, "hydrogen_bonds_accepted": 0, "angle_from_the_leaving_atom": 117}, {"atoms": "Si2–F12", "group": "F", "length_ang": 1.779, "bond_order": 0.44, "charge": -0.63, "hydrogen_bonds_accepted": 0, "angle_from_the_leaving_atom": 89}]}, {"point": "saddle 2", "what": "Between the two ends of its descents, Si2–O10 breaks and H30 moves from F11 to O10.", "unstable_mode_per_cm": "144i", "that_mode_mostly_changes": ["O10–H30", "F11–H30"], "free_energy_at_25_C_kJ_per_mol": {"ωB97M-V": 46.4, "PBE0-D3(BJ)": 50.9, "r²SCAN-D4": 38.5, "LC-ωPBE-D3(BJ)": 52.5, "ωB97M-V in C-PCM": 47.9}, "energy_without_thermal_terms_by_ωB97M-V_kJ_per_mol": -37.7, "centre": "Si2", "centre's_charge": 1.91, "centre's_neighbours": [{"atoms": "Si2–O10", "group": "OH(Si), which leaves", "length_ang": 1.935, "bond_order": 0.38, "charge": -0.92, "hydrogen_bonds_accepted": 0}, {"atoms": "Si2–O1", "group": "OH", "length_ang": 1.67, "bond_order": 0.7, "charge": -0.88, "hydrogen_bonds_accepted": 1, "angle_from_the_leaving_atom": 87}, {"atoms": "Si2–O3", "group": "OH", "length_ang": 1.65, "bond_order": 0.75, "charge": -0.93, "hydrogen_bonds_accepted": 0, "angle_from_the_leaving_atom": 90}, {"atoms": "Si2–O4", "group": "O(Si)", "length_ang": 1.662, "bond_order": 0.65, "charge": -1.01, "hydrogen_bonds_accepted": 0, "angle_from_the_leaving_atom": 87}, {"atoms": "Si2–F12", "group": "F", "length_ang": 1.685, "bond_order": 0.52, "charge": -0.64, "hydrogen_bonds_accepted": 0, "angle_from_the_leaving_atom": 177}], "other_changing_bonds": [{"atoms": "O10–H30", "length_ang": 1.197, "bond_order": 0.42}, {"atoms": "F11–H30", "length_ang": 1.153, "bond_order": 0.39}]}, {"point": "the products' complex", "molecules": "Si₄H₉O₆F + F⁻ + 3 H₂O", "free_energy_at_25_C_kJ_per_mol": {"ωB97M-V": 25.8, "PBE0-D3(BJ)": 18.9, "r²SCAN-D4": 9.4, "LC-ωPBE-D3(BJ)": 32.5, "ωB97M-V in C-PCM": 21.3}, "energy_without_thermal_terms_by_ωB97M-V_kJ_per_mol": -66.9, "centre": "Si2", "centre's_charge": 1.99, "centre's_neighbours": [{"atoms": "Si2–O10", "group": "OH(Si), which leaves", "length_ang": 3.642, "bond_order": 0, "charge": -0.91, "hydrogen_bonds_accepted": 1}, {"atoms": "Si2–O1", "group": "OH", "length_ang": 1.62, "bond_order": 0.78, "charge": -0.91, "hydrogen_bonds_accepted": 1}, {"atoms": "Si2–O3", "group": "OH", "length_ang": 1.608, "bond_order": 0.81, "charge": -0.94, "hydrogen_bonds_accepted": 0}, {"atoms": "Si2–O4", "group": "O(Si)", "length_ang": 1.623, "bond_order": 0.72, "charge": -1.02, "hydrogen_bonds_accepted": 0}, {"atoms": "Si2–F12", "group": "F", "length_ang": 1.611, "bond_order": 0.62, "charge": -0.59, "hydrogen_bonds_accepted": 0}]}], "barrier": {"at_25_C_kJ_per_mol": {"ωB97M-V": 48.3, "PBE0-D3(BJ)": 56.7, "r²SCAN-D4": 43.7, "LC-ωPBE-D3(BJ)": 59.6, "ωB97M-V in C-PCM": 47.9}, "range_over_the_methods_kJ_per_mol": 15.9, "that_range_as_percent_of_ωB97M-V's_barrier": 33, "by_ωB97M-V_it_runs": "from the separate reactants to saddle 1", "its_parts_by_ωB97M-V_kJ_per_mol": {"energy_in_a_vacuum": -106.6, "the_continuum": 67.9, "zero_point_energy": 17.7, "thermal_enthalpy": -8.3, "minus_T_times_entropy": 77.7}, "the_same_rise_by_the_structures'_B3LYP-D4_kJ_per_mol": 60.5}, "rates": [{"celsius": 25, "barrier_by_ωB97M-V_kJ_per_mol": 48.3, "log10_of_the_rate_per_second_with_1_mol_per_L_of_etchant": {"ωB97M-V": 4.3, "PBE0-D3(BJ)": 2.9, "r²SCAN-D4": 5.1, "LC-ωPBE-D3(BJ)": 2.4, "ωB97M-V in C-PCM": 4.4}, "log10_of_the_dilute_rate_constant_from_the_separate_reactants_by_ωB97M-V_L_per_mol_s": 4.3}, {"celsius": 80, "barrier_by_ωB97M-V_kJ_per_mol": 61.6, "log10_of_the_rate_per_second_with_1_mol_per_L_of_etchant": {"ωB97M-V": 3.8, "PBE0-D3(BJ)": 2.5, "r²SCAN-D4": 4.4, "LC-ωPBE-D3(BJ)": 2.1, "ωB97M-V in C-PCM": 3.8}}], "net_reaction": {"about": "That bond's reaction with the neutral reagent, between separate molecules in the continuum with no explicit water, each at 1 mol/L but for water, which is pure. Against eight measured equilibria, ωB97M-V's net reactions are 28 kJ/mol (109%) too favourable for the four in which HF replaces a borate's OH, and 6 (47%) off on average for the rest. Against the NBS tables (Wagman et al., J. Phys. Chem. Ref. Data 11, Suppl. 2, 1982), ωB97M-V in SMD hydrates a lone HF 14 kJ/mol (43%) too weakly, and a water 4 kJ/mol (16%) too strongly, which by itself makes the side with HF too high.", "smiles": "F + O[Si]1(O)O[SiH2]O[SiH2]O[SiH2]O1 >> O[SiH2]O[SiH2]O[SiH2]O[Si](O)(O)F", "free_energy_at_25_C_kJ_per_mol": {"ωB97M-V": -5.7, "PBE0-D3(BJ)": -5.5, "r²SCAN-D4": -10.5, "LC-ωPBE-D3(BJ)": -3.1, "CCSD(T)": -1.9, "ωB97M-V in C-PCM": -3.5}, "energy_without_thermal_terms_by_ωB97M-V_kJ_per_mol": -48.8}, "other_saddles_or_held_points": {"about": "These are the structures' own B3LYP-D4 energies, with no thermal terms, above the reactants' complex. None is on the paths above.", "list": [{"between": ["intermediate 1", "an adduct"], "is_a_saddle": true, "energy_kJ_per_mol": 36.6, "changing_bonds_ang": ["O–H 1.25", "F–H 1.28", "O–H 1.17", "O–H 1.10"]}, {"between": ["the reactants' complex", "an adduct"], "is_a_saddle": true, "energy_kJ_per_mol": 46.7, "changing_bonds_ang": ["O–H 1.37", "Si–F 2.27", "F–H 1.03"]}]}, "starts_in_the_search": 9261, "series": ["Si(OH)₂ in a ring of O and SiH₂, in which what changes is the ring's size", "Si(OH)₂–O in the ring Si(OH)₂O(SiH₂O)₃ with each etchant"], "structures_ang": {"the separate cluster": ["O -2.211 0.746 1.467", "Si -0.635 1.121 1.252", "O -0.137 2.342 2.213", "O -0.339 1.629 -0.256", "Si 0.154 1.433 -1.803", "O 0.907 -0.010 -1.973", "Si 0.904 -1.643 -1.851", "O 0.409 -2.089 -0.355", "Si 0.445 -1.830 1.262", "O 0.181 -0.243 1.573", "H -2.886 1.430 1.338", "H -0.275 2.275 3.170", "H -1.032 1.480 -2.681", "H 1.126 2.494 -2.123", "H -0.047 -2.215 -2.824", "H 2.286 -2.110 -2.078", "H 1.777 -2.171 1.799", "H -0.627 -2.641 1.869"], "the reactants' complex": ["O -1.137 0.468 1.351", "Si -1.173 -0.880 0.431", "O -2.700 -1.223 0.018", "O -0.246 -0.644 -0.892", "Si 1.166 -0.893 -1.676", "O 2.401 -0.979 -0.607", "Si 3.126 -1.539 0.746", "O 2.012 -2.044 1.833", "Si 0.585 -2.742 2.225", "O -0.597 -2.171 1.245", "F 1.206 1.383 1.787", "F 1.956 2.431 -0.103", "O -0.051 2.975 -1.793", "O -2.265 2.579 -0.191", "O -3.934 0.746 -1.315", "H -0.231 0.848 1.558", "H -3.201 -0.537 -0.508", "H 1.086 -2.168 -2.419", "H 1.407 0.248 -2.578", "H 3.905 -0.445 1.353", "H 3.987 -2.684 0.381", "H 0.666 -4.202 2.025", "H 0.284 -2.393 3.627", "H 1.605 1.920 0.806", "H 0.709 2.755 -1.204", "H -0.007 2.322 -2.508", "H -1.914 1.942 0.467", "H -1.498 2.738 -0.794", "H -3.779 0.695 -2.270", "H -3.365 1.496 -0.997"], "saddle 1": ["O -0.652 -2.196 0.418", "Si -0.354 -0.584 0.041", "O 0.377 -0.779 -1.422", "O -1.911 -0.074 0.083", "Si -2.669 1.375 -0.066", "O -2.235 2.446 1.104", "Si -0.929 3.311 1.597", "O 0.242 2.366 2.254", "Si 1.333 1.218 1.809", "O 0.619 -0.169 1.297", "F -2.745 -3.405 0.178", "F -0.069 1.587 -0.392", "O 1.495 -3.787 0.657", "O 2.360 -2.679 -1.685", "O 1.182 1.610 -2.613", "H 0.130 -2.794 0.561", "H 0.679 0.018 -1.915", "H -4.097 1.085 0.186", "H -2.516 1.954 -1.415", "H -1.414 4.165 2.701", "H -0.395 4.149 0.506", "H 2.035 0.849 3.057", "H 2.307 1.746 0.836", "H -1.884 -2.896 0.271", "H 2.086 -3.518 1.376", "H 1.930 -3.467 -0.173", "H 1.639 -2.005 -1.674", "H 2.172 -3.239 -2.454", "H 0.684 1.837 -1.781", "H 0.601 1.877 -3.341"], "intermediate 1": ["O -0.694 -1.567 0.083", "Si -0.287 0.012 -0.530", "O 0.474 -0.667 -1.867", "O -1.901 0.434 -0.496", "Si -2.718 1.816 -0.800", "O -2.186 3.057 0.139", "Si -0.876 3.951 0.548", "O 0.216 3.053 1.377", "Si 1.329 1.853 1.249", "O 0.635 0.427 0.816", "F -2.128 -1.818 1.990", "F 0.076 1.612 -1.218", "O 1.819 -3.008 -2.245", "O 1.765 -1.703 2.351", "O 1.236 -3.597 0.334", "H 0.018 -2.239 0.157", "H 0.850 -0.007 -2.468", "H -4.127 1.579 -0.428", "H -2.611 2.201 -2.224", "H -1.344 5.011 1.461", "H -0.249 4.522 -0.663", "H 1.888 1.646 2.600", "H 2.388 2.252 0.301", "H -1.512 -1.698 1.173", "H 1.340 -3.542 -2.897", "H 1.300 -2.170 -2.164", "H 1.667 -2.451 1.727", "H 1.326 -0.967 1.879", "H 1.508 -3.534 -0.617", "H 0.799 -4.456 0.433"], "saddle 2": ["O -0.791 2.408 -0.315", "Si -1.098 0.767 -0.264", "O -0.964 -0.149 1.102", "O -1.397 -0.020 -1.698", "Si -2.290 -1.248 -2.290", "O -1.527 -2.662 -1.928", "Si -0.070 -3.198 -1.396", "O 1.059 -2.028 -1.577", "Si 1.465 -0.453 -1.787", "O 0.785 0.504 -0.623", "F 2.244 1.185 1.087", "F -2.724 1.076 0.051", "O 0.983 2.103 3.306", "O 1.409 -1.273 2.032", "O -1.076 3.663 2.206", "H 1.759 -1.991 1.482", "H -0.103 -0.566 1.329", "H -3.637 -1.296 -1.688", "H -2.353 -1.100 -3.757", "H -0.175 -3.544 0.036", "H 0.325 -4.365 -2.209", "H 1.055 -0.016 -3.134", "H 2.927 -0.350 -1.609", "H 0.116 2.639 -0.561", "H 0.602 1.309 3.711", "H 1.446 1.773 2.503", "H -1.071 3.300 1.296", "H 1.950 -0.492 1.800", "H -0.374 3.142 2.656", "H 1.526 0.880 0.238"], "the products' complex": ["O 1.776 0.369 1.404", "Si 0.374 0.865 2.047", "O -0.861 -0.154 1.904", "O -0.076 2.311 1.464", "Si -1.337 3.210 0.916", "O -2.164 2.375 -0.221", "Si -2.337 1.069 -1.189", "O -0.861 0.513 -1.654", "Si 0.657 0.977 -2.124", "O 1.777 0.175 -1.242", "F 1.985 -2.270 -1.421", "F 0.714 1.083 3.607", "O -0.637 -2.531 -1.399", "O 2.266 -2.525 1.204", "O -0.504 -2.679 1.357", "H 2.221 -2.482 0.213", "H -0.728 -1.140 1.719", "H -2.254 3.511 2.033", "H -0.777 4.431 0.310", "H -3.101 1.497 -2.377", "H -3.012 -0.024 -0.467", "H 0.821 2.418 -1.844", "H 0.793 0.659 -3.561", "H 1.836 0.327 0.408", "H 0.355 -2.506 -1.459", "H -0.901 -1.605 -1.536", "H 0.481 -2.748 1.413", "H 2.267 -1.587 1.469", "H -0.667 -2.691 0.381", "H 1.894 -0.849 -1.357"]}, "run_times": ["search by a learned potential (OrbMol-v2) plus a model of solvation (30 atoms): 1,141 s on 32 vCPUs (AMD EPYC).", "convergence of saddles, with the descents to their ends, by B3LYP-D4 in C-PCM water, in PySCF, 6 runs (30 atoms): 745 to 3,462 s each on 16 vCPUs (AMD EPYC, Intel Xeon).", "relaxation of the lowest candidates by B3LYP-D4 in C-PCM water, in PySCF, 4 runs (30 atoms): 511 to 760 s each on 16 vCPUs (AMD EPYC).", "vibrations by B3LYP-D4 in C-PCM water, in PySCF, 5 runs (30 atoms): 763 to 1,031 s each on 32 vCPUs (AMD EPYC, Intel Xeon).", "search by a learned potential (OrbMol-v2) plus a model of solvation, 3 runs (12 to 20 atoms): 283 to 340 s each on 16 vCPUs (AMD EPYC).", "relaxation of the lowest candidates by B3LYP-D4 in C-PCM water, in PySCF, 2 runs (18 to 20 atoms): 297 to 342 s each on 8 vCPUs (AMD EPYC).", "vibrations by B3LYP-D4 in C-PCM water, in PySCF, 2 runs (18 to 20 atoms): 242 to 442 s each on 16 vCPUs (AMD EPYC).", "relaxation of the lowest candidates by B3LYP-D4 in C-PCM water, in PySCF, 2 runs (2 to 12 atoms): 12 to 105 s each on 4 vCPUs (AMD EPYC).", "vibrations by B3LYP-D4 in C-PCM water, in PySCF, 2 runs (2 to 12 atoms): 7 to 189 s each on 4 vCPUs (AMD EPYC).", "search by a learned potential (OrbMol-v2) plus a model of solvation (2 atoms): 11 s on 4 vCPUs (AMD EPYC).", "def2-TZVPD single points in PySCF, in four functionals in SMD water, and in ωB97M-V also in C-PCM and a vacuum, 5 runs (30 atoms): 762 to 1,116 s each on 8 vCPUs (AMD EPYC).", "def2-TZVPD single points in PySCF, in four functionals in SMD water, and in ωB97M-V also in C-PCM and a vacuum, 4 runs (2 to 20 atoms): 11 to 614 s each on 4 vCPUs (AMD EPYC, Intel Xeon)."]}